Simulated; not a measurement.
{"material": "amorphous In₅₉Sn₂₃Si₁₈ oxide", "family": "amorphous oxide semiconductors", "design": {"base": "In", "second": "Sn", "second_percent": 23, "third": "Si", "third_percent": 18, "fourth": null, "fourth_percent": 0}, "nominal_atomic_percent": {"In": 21.81, "O": 63.03, "Si": 6.65, "Sn": 8.5}, "method": "One cell of this glass, which learned potentials quenched from the melt and DFT then relaxed. One cell's values scatter about the glass's. Springs kept the hot anions from pairing. So fast a quench leaves more disorder than a real glass has, and the composition may really crystallise or unmix. VASP then calculated the cells in r²SCAN+rVV10 at one k-point, without spin. A cell counts as relaxed if no force is over 0.15 eV/Å. A learned potential proposes how the ions follow a strain or a field, and directions in which it slides are pinned. That can leave one cell's modulus a fifth too high. The moduli are Voigt's averages, an upper bound. Neighbours are counted within 1.32 times the cation's usual distance to its three nearest anions, and their means are over the cations. The mean bond length averages each kind of bond's median. The formation energy is from the elements' crystals and molecules, whose runs had their own cutoff and k-meshes, with no correction. The electrons' responses are plain r²SCAN's. ε∞ is from our DFT code, by perturbation theory on a 3×3×3 mesh, with the cells as VASP had relaxed them. The ions' part of κ is VASP's, with Born charges from a finite field at one k-point. The spectrum is VASP's, of independent electrons on a 3×3×3 mesh, with the empty bands raised by HSE06's shift. Tauc's line is fitted where α is 30,000 to 200,000 per cm, and no gap is given where it ends well below the cells' lowest transitions. The index is at 633 nm, from our DFT code's ε∞, with that spectrum's dispersion.", "check_against_measurements": {"summary": "Against measurements on dense films and bulk glasses of oxides and oxynitrides, this method's mean error, and its root-mean-square error in a change, were: density 1% low and 5% (45 cases); Young's modulus 18% low and 21% (29 cases); index 1% high and 3% (34 cases); dielectric constant κ 3% low and 37% (76 cases); Tauc gap 13% low and 23% (31 cases, and 1 with no value). Over amorphous materials of all sorts, they were 1% high and 2% for 50 bond lengths, and 1% high and 13% for 53 coordination numbers. No formation energy or thermal conductivity was compared. Those cases had ε∞ from VASP's finite field at one k-point, so the index and κ with our DFT code's ε∞ haven't been compared with measurements.", "properties": {"density": {"bar": "met", "least_change_taken_as_resolved": "12%"}, "Young's modulus": {"bar": "missed, with an error in a change of 21% (23% among films), against a bar of 11% and 64% for predicting no change", "least_change_taken_as_resolved": "26%"}, "refractive index": {"bar": "missed, with an error in a change of 4.1% among films, against a bar of 3.5% and 19% for predicting no change", "least_change_taken_as_resolved": "7%"}, "dielectric constant κ": {"bar": "missed, with an error in a change of 37% (45% among films), against a bar of 15% and 90% for predicting no change", "least_change_taken_as_resolved": "57%"}, "mean bond length": {"bar": "missed, with an error in a change of 2.7% among films, against a bar of 2% and 22% for predicting no change", "least_change_taken_as_resolved": "4%"}, "mean coordination number": {"bar": "missed, with an error in a change of 13% (15% among films), against a bar of 10% and 69% for predicting no change", "least_change_taken_as_resolved": "17%"}}}, "atoms_in_the_cell": {"In": 22, "O": 65, "Si": 7, "Sn": 9}, "density_g_per_cm3": 6.083, "youngs_modulus_gpa": 104.063, "mean_coordination": 5.447, "mean_bond_length_angstrom": 2.07, "formation_energy_ev_per_atom": -2.011, "static_dielectric_constant": 14.42, "refractive_index": 2.041, "bulk_modulus_gpa": 112.663, "shear_modulus_gpa": 38.655, "electronic_dielectric_constant": 3.985, "hse06_gap_between_levels_at_gamma_ev": 2.458, "failures": [], "structure_from_the_learned_potential": {"cubic_cell_side_angstrom": 10.982, "positions_angstrom": {"In": [[2.503, 7.275, 1.51], [2.026, 7.308, 8.441], [1.051, 3.22, 5.592], [5.612, 10.313, 3.154], [4.704, 1.871, 8.998], [8.048, 6.441, 10.171], [4.269, 9.798, 10.403], [9.337, 1.05, 6.728], [9.724, 10.217, 2.063], [3.705, 4.658, 3.422], [5.912, 2.24, 5.99], [4.133, 7.734, 5.216], [1.186, 7.019, 4.761], [10.156, 1.369, 10.192], [6.808, 8.922, 7.614], [7.059, 7.247, 2.86], [5.696, 4.498, 0.338], [9.507, 4.812, 4.298], [3.767, 2.006, 1.125], [1.679, 0.039, 8.07], [0.828, 2.497, 2.263], [1.618, 3.43, 9.493]], "O": [[2.647, 6.714, 6.451], [5.152, 0.274, 4.965], [5.395, 8.296, 3.639], [8.075, 9.142, 3.263], [7.305, 7.844, 5.741], [5.691, 2.825, 1.52], [9.473, 7.923, 9.336], [5.485, 0.601, 7.432], [6.404, 9.259, 9.641], [1.406, 1.665, 4.187], [0.291, 0.335, 6.518], [2.976, 4.035, 5.182], [1.819, 3.743, 7.484], [3.545, 3.114, 10.289], [8.737, 4.471, 9.437], [1.001, 9.136, 8.598], [2.686, 3.52, 2.09], [7.476, 7.807, 0.709], [10.074, 6.013, 0.485], [1.106, 10.19, 2.797], [10.142, 8.383, 1.238], [7.201, 3.801, 7.247], [7.918, 3.418, 3.124], [0.67, 1.643, 8.859], [9.133, 6.568, 2.991], [2.934, 0.121, 6.345], [6.524, 2.93, 9.697], [5.836, 5.906, 9.761], [1.445, 7.344, 10.646], [5.231, 0.802, 10.858], [5.117, 5.985, 6.282], [0.72, 6.861, 2.586], [2.735, 9.358, 0.916], [4.569, 3.14, 7.325], [0.41, 6.075, 8.201], [3.969, 6.142, 0.476], [1.867, 1.003, 1.022], [9.064, 5.51, 6.306], [3.326, 5.549, 8.894], [3.74, 0.216, 2.506], [8.617, 2.276, 0.305], [7.143, 0.765, 2.692], [10.368, 4.006, 2.475], [3.963, 7.949, 9.394], [7.654, 5.065, 0.815], [5.473, 3.411, 4.315], [7.258, 5.419, 4.413], [9.988, 1.277, 2.296], [7.962, 10.524, 0.43], [0.161, 3.19, 0.027], [8.462, 10.029, 6.919], [2.092, 8.919, 4.973], [5.609, 9.486, 1.107], [7.662, 6.915, 8.074], [10.364, 7.969, 5.841], [0.459, 5.118, 4.904], [4.853, 9.166, 6.691], [3.115, 6.666, 3.53], [9.933, 10.62, 4.371], [5.67, 5.263, 2.523], [8.731, 1.961, 8.504], [9.908, 2.71, 5.182], [7.695, 1.311, 5.439], [10.65, 10.536, 0.001], [3.357, 0.195, 9.219]], "Si": [[4.524, 10.75, 6.37], [10.259, 6.873, 1.853], [6.562, 4.233, 3.472], [7.801, 3.334, 8.718], [2.34, 10.643, 1.849], [6.948, 9.26, 0.206], [4.307, 6.438, 9.885]], "Sn": [[8.814, 9.085, 5.148], [1.183, 10.728, 4.803], [9.418, 4.115, 0.693], [7.087, 5.785, 6.445], [8.726, 1.655, 3.779], [0.03, 8.699, 10.341], [9.812, 6.919, 7.524], [6.934, 1.369, 0.764], [3.501, 4.802, 6.938]]}}, "structure_relaxed_by_dft": {"cubic_cell_side_angstrom": 10.966, "positions_angstrom": {"In": [[2.499, 7.258, 1.507], [2.024, 7.297, 8.43], [1.052, 3.215, 5.593], [5.604, 10.283, 3.155], [4.694, 1.867, 8.992], [8.034, 6.429, 10.147], [4.264, 9.787, 10.398], [9.317, 1.05, 6.73], [9.713, 10.209, 2.051], [3.712, 4.652, 3.416], [5.9, 2.239, 5.979], [4.137, 7.715, 5.212], [1.191, 7.002, 4.751], [10.149, 1.376, 10.191], [6.8, 8.913, 7.609], [7.042, 7.22, 2.841], [5.675, 4.474, 0.311], [9.494, 4.802, 4.296], [3.762, 2.003, 1.138], [1.669, 0.051, 8.069], [0.82, 2.507, 2.261], [1.614, 3.459, 9.486]], "O": [[2.643, 6.707, 6.446], [5.143, 0.271, 4.957], [5.394, 8.27, 3.644], [8.057, 9.123, 3.247], [7.292, 7.825, 5.728], [5.69, 2.825, 1.543], [9.452, 7.933, 9.313], [5.481, 0.593, 7.43], [6.395, 9.255, 9.631], [1.404, 1.661, 4.185], [0.279, 0.322, 6.515], [2.975, 4.025, 5.171], [1.817, 3.742, 7.475], [3.548, 3.121, 10.289], [8.732, 4.472, 9.408], [1.004, 9.124, 8.582], [2.675, 3.519, 2.091], [7.472, 7.789, 0.704], [10.045, 6.009, 0.476], [1.082, 10.177, 2.792], [10.134, 8.375, 1.238], [7.199, 3.788, 7.219], [7.916, 3.392, 3.104], [0.669, 1.665, 8.844], [9.116, 6.565, 2.993], [2.927, 0.117, 6.341], [6.502, 2.946, 9.671], [5.835, 5.906, 9.734], [1.442, 7.322, 10.63], [5.231, 0.805, 10.855], [5.115, 5.967, 6.271], [0.72, 6.839, 2.581], [2.719, 9.343, 0.907], [4.565, 3.135, 7.321], [0.406, 6.055, 8.208], [3.969, 6.133, 0.473], [1.859, 1.011, 1.023], [9.064, 5.502, 6.302], [3.324, 5.54, 8.883], [3.726, 0.202, 2.509], [8.588, 2.286, 0.284], [7.137, 0.75, 2.704], [10.358, 4.027, 2.472], [3.958, 7.949, 9.379], [7.627, 5.05, 0.807], [5.464, 3.391, 4.297], [7.252, 5.386, 4.406], [9.972, 1.289, 2.274], [7.967, 10.51, 0.434], [0.16, 3.199, 0.035], [8.448, 10.012, 6.906], [2.091, 8.909, 4.951], [5.609, 9.472, 1.115], [7.644, 6.907, 8.061], [10.348, 7.962, 5.82], [0.46, 5.111, 4.904], [4.847, 9.143, 6.683], [3.118, 6.658, 3.523], [9.899, 10.625, 4.358], [5.667, 5.261, 2.511], [8.714, 1.952, 8.503], [9.895, 2.708, 5.175], [7.681, 1.309, 5.44], [10.658, 10.525, 10.958], [3.349, 0.197, 9.213]], "Si": [[4.517, 10.73, 6.366], [10.241, 6.863, 1.85], [6.555, 4.208, 3.446], [7.791, 3.331, 8.7], [2.319, 10.626, 1.844], [6.95, 9.246, 0.209], [4.307, 6.436, 9.865]], "Sn": [[8.792, 9.072, 5.131], [1.186, 10.715, 4.805], [9.398, 4.112, 0.697], [7.085, 5.772, 6.432], [8.725, 1.638, 3.783], [0.032, 8.683, 10.324], [9.806, 6.915, 7.512], [6.93, 1.364, 0.789], [3.501, 4.794, 6.926]]}}, "run_times": ["r²SCAN response to a field in our DFT code, 4 runs (100 to 103 atoms): 27 to 34 s each on one H100."]}